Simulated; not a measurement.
{"film": "amorphous InGaZnO₄ (cooled at 270 K/ps)", "defect": "one added H", "method": "Plane-wave PAW DFT in VASP 6.6.1, with the potentials In_d, Ga_d_GW, Zn, O and H, at 450 eV, in a periodic amorphous cell of about 72 metal atoms, made self-consistent at the one k-point (¼, ¼, ¼). Each run begins with a rough one in PBEsol, which in a charged cell gives a BRMIX warning, as it starts from neutral atoms. Every run is a single point at a structure that r²SCAN relaxed in our DFT code, in a cell that a learned potential had quenched. A defect's structure is a minimum from a search about one site. It needn't be the lowest there, nor its charge the stable one. The cell has one defect for about 100 O, and a uniform background cancels any charge. Its O are matched to the perfect film's by the least movement, which also names any vacant site, and a distance from the defect is from the nearest of that site and its H. r²SCAN and LAK are meta-GGAs, and HSE06 is a screened hybrid. A shift is a core electron's binding energy, as XPS sees it, less its element's mean in the perfect cell. An initial-state shift has no hole, and is that of the depth of r²SCAN's 1s level, for the metals too. A shift with the hole comes from the cost in total energy of taking an electron from one atom's O 1s, In 3d, Ga 2p or Zn 2p shell and out of the cell, while the valence electrons relax, without spin, and the atoms and the other core electrons are held. That cost less the 1s level's depth is set against its mean over eight O, or two atoms of that metal, drawn at random from the perfect cell, and the difference is added to the initial-state shift. A defect's cell is aligned with the perfect one on the levels of the half of the atoms that lie furthest from the defect. The atoms described are any hydroxyl's O, the nearest metal to any H on metal and, where electrons are trapped, the nearby metal or pair of metals whose spheres gain most s electrons in r²SCAN. Beside an H, those must also match the metals that hold the electrons in our DFT code. If that leaves no O or no metal, the most changed one is added, which is that within 4 Å whose 1s level the defect moves most, up or down. In, Ga and Zn count as bonded to O within 2.65, 2.35 and 2.5 Å, and to H within 2.45, 2.2 and 2.25, and H to O within 1.3.", "film's_making": "The film is modelled by 8 cubic, periodic and stoichiometric cells of 168 atoms, with no surface and no hydrogen of their own. A learned potential cooled each from a melt, at 270 K/ps from 1,900 to 700 K, at no pressure. r²SCAN relaxed the cells to zero pressure, though a cube keeps a shear stress of about 1 GPa, and aged them: it put a vacancy (neutral, and +2) or a proton at each O, or a hydride beside each metal atom, relaxed, undid that and relaxed again, and kept any form that was over 0.04 eV lower with no O–O or metal–metal bond. A wider search can still find lower ones. A sputtered or ALD film isn't made so, and its structure may differ.", "known_errors": "An initial-state shift can have the wrong sign beside a defect: in our first 450 or so defects, r²SCAN's hole added 0.4 to 1.0 eV at a hydroxyl, and took 0.3 to 1.0 eV from a metal with trapped electrons, 0.2 ± 0.1 from a hydride's metal and 0.1 ± 0.2 from an O beside a vacancy. Beside a charged defect that was alone, with no free carriers, the shifts would be roughly 0.2 eV higher for each positive charge and lower for each negative one, which can be 100% of them, and that isn't added. The few drawn atoms leave the zero of the shifts with a hole unsure by about 0.04 eV, or 8% of a shift of 0.5 eV. In five defects' cells, a cutoff of 600 eV or four k-points moved r²SCAN's shifts by at most 0.01 eV, or 2% of their mean size. Between gases, such shifts were within about 5% of those of PySCF with all electrons, though each metal had only two or three gases. No larger cell was tried, and no second code has repeated a film.", "lab_check": "Against hydroxyls' measured O 1s shifts in eight crystalline hydroxides and oxyhydroxides, r²SCAN's were 14% (0.16 eV) off on average, mostly too small, which passes our bar of 25%. LAK's and HSE06's were 12% off. In amorphous InGaZnO₄, ZnGa₂O₄ and ZnAl₂O₄, seven separations of O 1s from a metal's line, less the same in that metal's own oxide, were 92% (0.23 eV) off in r²SCAN, which misses that bar, though the sources themselves scatter by 0.1 to 0.3 eV. The shifts of metal–metal bonds in GaSe and InSe had the right sign and were 33% too small, but are too few for a test. No shift at a vacancy or a hydride was checked.", "series": "XPS shifts: added H atoms in amorphous InGaZnO₄ (cooled at 270 K/ps)", "cell": {"name": "cell 8, site 125", "atoms_with_no_defect": "In24 Ga24 Zn24 O96", "side_Å": 12.96, "film's_density_g/cm³": 5.75}, "charge": "+1", "hydrogen_is": "a hydroxyl", "atoms_within_4_Å_of_the_defect_or_described_below,_by_their_numbers_in_this_cell,_xyz_in_Å": "H 168: 0.00 0.00 0.00; O 161: -0.38 -0.21 -0.90; O 109: 1.08 0.55 1.25; Ga 43: 1.06 -0.92 -1.87; Ga 25: 2.24 -0.88 1.20; Zn 70: -1.77 1.47 -1.47; O 79: 2.27 -1.41 -0.63; In 20: -2.20 -1.51 -0.75; O 101: -1.50 -2.11 1.09; Zn 62: 2.34 1.92 0.24; O 125: -3.06 0.42 -0.31; In 7: 0.14 1.82 2.69; O 138: 1.53 2.74 -1.45; O 164: -1.40 3.19 -0.62; O 72: -1.00 1.26 -3.24; O 134: 0.71 3.37 1.20; O 86: 1.85 0.13 -3.20; O 75: 2.02 -2.61 1.75; Zn 68: -3.15 1.80 1.01; O 157: 0.70 -2.40 -2.85; Ga 30: 0.30 3.82 -0.56; Zn 63: -1.60 -2.01 2.98; O 148: -1.96 2.14 2.69", "atoms": [{"line": "O 1s of atom 161", "is": "a hydroxyl's O", "neighbours_(and_how_many_O_each_metal_has)": "Ga at 1.88 Å (4 O), In at 2.24 Å (6 O), Zn at 2.25 Å (5 O); H at 1.001 Å", "from_the_defect_Å": 1.0, "in_the_perfect_film": "Ga at 1.79 Å (4 O), Zn at 2.01 Å (5 O), In at 2.06 Å (6 O)", "moved_from_there_Å": 0.26, "initial-state_shift_in_r²SCAN_eV": 1.45, "of_which_the_change_from_the_perfect_film_eV": 1.72, "shift_with_the_hole_eV": {"r²SCAN": 2.2, "LAK": 2.31, "HSE06": 2.24}}, {"line": "Ga 2p of atom 43", "is": "the most changed metal within 4 Å", "neighbours": "O at 1.80, 1.81, 1.87 and 1.88 Å; nearest metal Zn at 2.91 Å", "from_the_defect_Å": 2.34, "in_the_perfect_film": "O at 1.79, 1.83, 1.84 and 1.90 Å; nearest metal Zn at 2.92 Å", "moved_from_there_Å": 0.11, "initial-state_shift_in_r²SCAN_eV": 0.4, "of_which_the_change_from_the_perfect_film_eV": 0.52, "shift_with_the_hole_eV": {"r²SCAN": 0.42, "LAK": 0.43, "HSE06": 0.44}}], "other_atoms_within_4_Å": {"columns": "the atom (and its neighbours), its distance from the defect in Å, its initial-state shift in r²SCAN, and the change in that from the perfect film, in eV", "rows": ["O 109 (InGaZn) 1.74 0.56 0.52", "Ga 25 (4 O) 2.69 0.14 0.20", "Zn 70 (5 O) 2.73 -0.08 0.30", "O 79 (Ga2Zn) 2.75 0.09 0.07", "In 20 (6 O) 2.77 0.54 0.44", "O 101 (In2Zn) 2.81 -0.16 0.17", "Zn 62 (5 O) 3.03 -0.02 0.15", "O 125 (InZn3) 3.10 0.52 0.36", "In 7 (5 O) 3.25 0.44 0.14", "O 138 (InGaZn2) 3.45 0.01 0.06", "O 164 (Ga2Zn) 3.54 -0.29 0.08", "O 72 (InZn3) 3.61 -0.12 0.21", "O 134 (InGa2Zn) 3.65 -0.28 0.06", "O 86 (In2GaZn) 3.70 0.88 0.22", "O 75 (Ga2Zn) 3.74 0.11 0.04", "Zn 68 (4 O) 3.77 0.35 0.10", "O 157 (InGaZn) 3.79 0.22 0.11", "Ga 30 (4 O) 3.87 -0.37 0.06", "Zn 63 (4 O) 3.94 0.06 0.05", "O 148 (InGaZn2) 3.96 0.88 0.02"]}, "initial-state_shifts_in_r²SCAN_of_the_cell's_95_O_other_than_a_hydroxyl's": {"mean_change_from_the_perfect_film_of_the_12_within_4_Å_eV": 0.16, "greatest_eV": {"here": 0.95, "at_the_same_sites_in_the_perfect_film": 0.92}, "number_over_+0.8_eV": {"here": 6, "at_the_same_sites_in_the_perfect_film": 5}}, "rough_addition_to_the_shifts_beside_the_defect_if_it_were_alone,_with_no_background_or_free_carriers,_as_a_point_charge_in_the_film's_calculated_static_permittivity_eV": 0.21, "mean_seconds_for_one_hole_on_16_vCPUs,_with_the_last_two_starting_from_r²SCAN's_orbitals": {"the start in PBEsol": 240, "r²SCAN": 396, "LAK": 534, "HSE06": 2622}, "run_times": ["r²SCAN ground state, with core levels and field gradients, in VASP, 2 runs (168 to 169 atoms): 689 to 765 s each on 16 vCPUs (AMD EPYC, Intel Xeon).", "single points with a core hole in r²SCAN, then LAK, then HSE06, in VASP, 2 runs (169 atoms): 3,184 to 4,402 s each on 16 vCPUs (AMD EPYC).", "LAK ground state, with core levels and field gradients, in VASP (169 atoms): 779 s on 16 vCPUs (Intel Xeon).", "HSE06 ground state, with core levels and field gradients, in VASP (169 atoms): 3,930 s on 16 vCPUs (AMD EPYC)."]}